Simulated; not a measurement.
{"formula": "ScZrIr", "space_group": "Pnma", "property": "electric field gradients and quadrupole couplings", "method": {"name": "r²SCAN", "program": "dft", "known_error": "These runs use's own PAW data, which differ from the ground state's."}, "notes": ["The gradients are for atoms at rest. Vzz is the tensor's principal value of largest size. A coupling is the size of eQVzz/h, for the isotope's tabulated quadrupole moment Q (Stone, IAEA, INDC(NDS)-0833, 2021).", "Spin–orbit coupling is left out, which can move the gradients at and beside Ir. In our tests it moved some heavy elements' by next to nothing, and Bi's in Bi₂Se₃ by over half."], "caution": "Some of these results are doubtful; see the notes after them.", "values": {"sites": {"Sc": {"Vzz_1e21_V_per_m2": -1.6, "asymmetry": 0.17, "isotope": "45Sc", "quadrupole_coupling_size_MHz": 8.53, "highest_NQR_line_MHz": 1.82}, "Zr": {"Vzz_1e21_V_per_m2": -2.86, "asymmetry": 0.72, "isotope": "91Zr", "quadrupole_coupling_size_MHz": 12.2, "highest_NQR_line_MHz": 3.37}, "Ir": {"Vzz_1e21_V_per_m2": 20.4, "asymmetry": 0.21, "Vzz_axis": "at 18° to its shortest bond (to Zr)", "isotope": "191Ir", "quadrupole_coupling_size_MHz": 403, "highest_NQR_line_MHz": 203}}}, "structure": {"cell": {"a": 6.681, "b": 4.521, "c": 8.082}, "sites": [["Sc", "4c", 0.0096, 0.25, 0.1753], ["Zr", "4c", 0.149, 0.25, 0.5821], ["Ir", "4c", 0.2526, 0.25, 0.9142]], "relaxed_in": "r²SCAN", "starting_structure": "a guess, made by putting other elements into another crystal's structure, and relaxing or resizing it with learned potentials"}, "ground_state": {"method": "r²SCAN", "program": "dft", "energy_above_hull_meV_per_atom": 0, "magnetic_order": "none"}, "notes_on_the_results": {"notes": ["By Löwdin's projections in the DFT code, Ir's d orbitals hold 8.06 electrons, and dxy + dx²−y² − (dxz + dyz)/2 − dz² is −0.01, with z along the axis of Vzz. These counts move charge from anions to cations, so they compare only between sites with like neighbours, and to about 0.03 electron. A positive imbalance makes Vzz more positive, but uneven p orbitals, which aren't counted, often outweigh it.", "The gradient at Ir is less sure than the known error says.", "At Sc and Zr, a coarser mesh of k-points may change the gradient by up to a quarter, or by 0.04 × 10²¹ V/m² where it is small."]}, "run_times": {"this_property": ["r²SCAN single point with electric field gradients (12 atoms, 784 k-points): 2.7 min on 4 vCPUs (Intel Xeon).", "r²SCAN single point with electric field gradients on a coarser k-mesh as a check (12 atoms, 360 k-points): 36 s on 4 vCPUs (Intel Xeon).", "r²SCAN single point (12 atoms, 360 k-points): 44 s on 4 vCPUs (AMD EPYC).", "Together these used 16 vCPU-minutes."]}}